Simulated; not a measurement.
{"series": "Guests put into the same voids of amorphous Ti₃₇Al₂₇C₃₆, in which only the guest changes", "guest": "Cu", "host": "amorphous Ti₃₇Al₂₇C₃₆", "what": "One extra Cu atom, put in turn into each cell's roomiest void and the roomiest that lies 4.5 Å or more from that, and the lowest way that was found out of the place in which it comes to rest. That can be the site of a host atom, which it has pushed away. These are single hops, often uphill or with neighbours moving too, and not a path across the film.", "method": "Plane-wave PAW DFT in our DFT code, in neutral cells at the host's own lattice, with a Gaussian smearing of 0.1 eV and no vibrational terms. r²SCAN relaxed the atoms to about 0.025 eV/Å, and ran climbing-image elastic bands to 0.06, at the one k-point (¼, ¼, ¼) and without the program's default test that a top has only one unstable direction. Its energies are single points with a search for lower electronic states, on a shifted 2×2×2 mesh, with a smooth cutoff centred on 510 eV, and are extrapolated to no smearing. PBEsol and RPBE have the same structures, scaled to the host's volume in that functional, with no relaxation or search of their own, so a very low barrier can come out negative. They start from r²SCAN's state, or for a foreign guest from V to Ni afresh, with a moment on it.", "search": "The learned potential PET-MAD-S 1.6 let the guest fall, up to six times, to any lower state that it found within 2 Å or behind a barrier under 0.3 eV. It then pulled it in up to 16 directions until it rested in a well 2 Å or more away, and relaxed up to six of those paths. r²SCAN ran up to four of the lowest. From r²SCAN's start, the learned potential PET-MAD then made bands to up to 32 points around the guest, and r²SCAN ran up to three of the lowest. Where r²SCAN met a lower start, both searches proposed again from there, for up to six rounds in all. r²SCAN's lowest band from the last start that moves the guest 1.8 Å or more is given, with any that ends in a well preferred.", "definitions": "The solution energy is the cell's with the guest, less the host's and that of an atom of the guest's element. Where the host relaxed to a lower state once the guest was taken out, that state is the reference (host_settled_by_eV). The barrier is the path's top over its start, and the top over the element is the sum of those two. Any settling of the glass along the path counts in its top and end. Where the guest's resting place includes the chief moves of a still lower state, which the same cell reached once a guest was taken out in another run, that one is the reference (host_settled_in_another_run_by_eV). An element's reference is its crystal, relaxed in each functional: face-centred cubic Cu. A rate is (kT/h) exp(−barrier/kT), with that prefactor assumed, for a guest that is already at the start. It ignores the hop back, and so is no rate of diffusion. Neighbours lie within 0.45 Å of the sum of the two covalent radii. Charges and volumes are Bader's, and are null where the program warned of unstable basins at or beside the guest, and for Be, whose charges proved erratic. Moments are Hirshfeld's, and in a host that is otherwise no magnet a small one on the cell alone may be an artefact. atoms_near lists those within 3.6 Å of the guest, by their x, y and z from it in Å. band is at the one k-point, and gives each image's distance of the guest from its start in Å, and its energy in eV. Of the other bands, an unfinished one was usually stopped as too high, so its top is no saddle, and one to no well ends under 0.05 eV below its top. band's_warnings are the program's own codes. estimated_change_at_a_relaxed_volume_eV comes from the pressures and the bulk modulus, and isn't included in any value.", "lab_check": "This missed its check. It rests on three loose measurements of Cu's activation energy, with a mark of 25% on average. The last probably includes the energy of solution, and our mean top over the element is 58% under it. We found no value that we could use for amorphous Ta–N, Ta–Si–N, Ti–Si–N, W–N or a carbide. In 32 scored cases in metallic glasses the same barrier was on average 53% off, and too low in all. So these single hops' barriers and rates shouldn't be taken for those of long-range diffusion. No solution energy was checked.", "known_errors": "Sites differ, so in nitrides and carbides a case's mean solution energy has a standard error of about 0.24 eV (34% of its typical size), and its mean barrier one of 0.23 eV (18%). In other hosts those are 0.16 eV (26%) and 0.18 eV (16%). A missed path leaves a barrier too high, and a missed site leaves a solution energy too high and usually its barrier too low. A settling of the glass that no run exposed counts as binding, and leaves a solution energy too low. The later rounds of the search lowered the first round's top by over 0.1 eV in 161 of 791 voids. In 5% of hops the motion across the top is chiefly the host's, so the barrier of the guest's own step may differ. In 15 cases, a search twice as hard from another seed moved 90 solution energies by a mean of 0.24 eV (31% of their mean size): 22 down and 14 up by over 0.1 eV, and at worst by 2.0. It moved 88 barriers by a mean of 0.29 eV (22% of their mean size): 22 down and 24 up by over 0.1 eV, and at worst by 2.5. It moved those 15 cases' mean barriers by a mean of 0.16 eV (12% of their mean size). Going from the one k-point to the mesh moved 1309 barriers of voids and vacancies by a mean of 0.05 eV (5% of their mean size), and a 3×3×3 mesh then moved 16 voids' barriers by a mean of 0.02 eV (1% of their mean size). VASP's r²SCAN, on the same structures, differed from 23 barriers by a mean of 0.005 eV (0.5% of their mean size). The test of a top's order left 13 voids' barriers unchanged, 12 of them in metallic glasses. Three more, in trial cells of nitrides, gave no comparison, as the repeat found a lower start. No larger cell was tried.", "the_host": {"cells": "3 periodic cells with no surface, chosen from four or five for a low energy and no strong Bragg peak, though so small a cell can be partly ordered or demixed. Learned potentials quenched them from the melt (NEP89, under 1 GPa, at about 8 and 10 K/ps; PET-MAD-S 1.6 at about 200 K/ps). The learned PET-MAD-S 1.6 annealed each briefly and kept whichever of 550 or more local disturbances, swaps of unlike atoms among them, lowered it, and r²SCAN relaxed it to about zero stress. Such a glass can still settle further, and a deposited film can be more porous, less pure or crystalline.", "atoms_in_a_cell": {"Al": 30, "C": 40, "Ti": 40}, "in_r²SCAN_without_spin": {"density_g_cm3": 3.9, "one_cell's_rough_bulk_modulus_GPa": 140, "states_at_the_Fermi_level_per_eV_and_atom": 0.38}}, "over_the_voids": {"solution_energy_eV": {"count": 6, "mean": {"r²SCAN": -0.05, "PBEsol": -0.14, "RPBE": 0.01}, "r²SCAN's_range": [-0.7], "r²SCAN's_standard_error": 0.26, "methods'_agreement_beyond_0.05_eV": {"on_each_member's_sign": {"agree": 6, "disagree": 0}, "on_each_pair's_order": {"agree": 14, "disagree": 0, "too_close_to_tell": 1}}}, "barrier_eV": {"count": 6, "mean": {"r²SCAN": 1.0, "PBEsol": 1.08, "RPBE": 0.92}, "r²SCAN's_range": [0.76, 1.39], "r²SCAN's_standard_error": 0.1, "methods'_agreement_beyond_0.05_eV": {"on_each_member's_sign": {"agree": 6, "disagree": 0}, "on_each_pair's_order": {"agree": 12, "disagree": 0, "too_close_to_tell": 3}}}, "top_over_the_element_eV": {"count": 6, "mean": {"r²SCAN": 0.95, "PBEsol": 0.94, "RPBE": 0.92}, "r²SCAN's_range": [0.15, 2.24], "r²SCAN's_standard_error": 0.32, "methods'_agreement_beyond_0.05_eV": {"on_each_member's_sign": {"agree": 5, "disagree": 0, "too_close_to_tell": 1}, "on_each_pair's_order": {"agree": 15, "disagree": 0}}}}, "voids": [{"cell": 1, "solution_energy_eV": {"r²SCAN": -0.7, "PBEsol": -0.8, "RPBE": -0.6}, "barrier_eV": {"r²SCAN": 0.85, "PBEsol": 0.78, "RPBE": 0.71}, "top_over_the_element_eV": {"r²SCAN": 0.15, "PBEsol": -0.02, "RPBE": 0.11}, "end_over_start_eV": {"r²SCAN": 0.7, "PBEsol": 0.46, "RPBE": 0.69}, "barrier_in_VASP_on_the_same_structures_eV": {"r²SCAN": 0.84}, "log10_of_the_hop's_rate_per_s": {"100 °C": {"r²SCAN": 1.4, "PBEsol": 2.3, "RPBE": 3.3, "spread": 1.9}, "400 °C": {"r²SCAN": 6.8, "PBEsol": 7.3, "RPBE": 7.8, "spread": 1.0}}, "in_r²SCAN": {"start's_distance_from_the_void_Å": 2.0, "at_the_start": {"neighbours": {"Al": {"count": 4, "shortest_Å": 2.37, "mean_Å": 2.52}, "C": {"count": 1, "shortest_Å": 2.53, "mean_Å": 2.53}, "Ti": {"count": 5, "shortest_Å": 2.61, "mean_Å": 2.75}}, "charge_e": null, "moment_μB": 0.0}, "host_atoms_displaced_over_1_Å_at_the_start": {"Al": 1}, "rise_in_the_cell's_pressure_on_insertion_GPa": 0.69, "estimated_change_at_a_relaxed_volume_eV": {"solution_energy": -0.01, "barrier": 0.0}, "at_the_top": {"neighbours": {"Al": {"count": 3, "shortest_Å": 2.38, "mean_Å": 2.48}, "Ti": {"count": 5, "shortest_Å": 2.48, "mean_Å": 2.97}}, "charge_e": -1.13, "volume_Å³": 19.9, "moment_μB": 0.0, "atoms_near": "Al -0.89 -2.17 0.39; Al 2.40 -0.10 -0.56; Ti -0.87 2.21 -0.70; Al -2.49 -0.19 -0.65; C -0.17 2.07 1.65; Ti 1.64 -1.94 1.35; Ti 1.01 1.58 -2.40; Al -0.61 0.66 3.01; C 2.28 -2.17 -0.60; Ti -1.21 -0.45 -2.95; Ti 1.77 1.57 2.24; Al -2.65 -0.39 1.89; C 2.88 -0.24 1.59; Ti 0.61 -2.83 -2.05; C -1.21 1.85 -2.83"}, "moving_most_across_the_top": "the guest", "at_the_end": {"neighbours": {"Al": {"count": 5, "shortest_Å": 2.35, "mean_Å": 2.58}, "C": {"count": 1, "shortest_Å": 2.19, "mean_Å": 2.19}, "Ti": {"count": 4, "shortest_Å": 2.58, "mean_Å": 2.67}}, "charge_e": null, "moment_μB": 0.0}, "jump_Å": 2.35, "neighbours_left_behind": 5, "other_atoms_that_moved_over_1_Å": ["Al 2.1", "Al 1.2", "Al 1.1"], "band": [[0.0, 0.0], [0.2, 0.16], [0.2, 0.27], [1.0], [1.9, 0.34], [2.2, 0.57], [2.4, 0.4]], "band's_warnings": ["neb_end_point"], "other_bands'_tops_eV": ["0.78", "0.83", "1.51", "1.17 (unfinished)", "1.89 (unfinished)"], "moved_with_spin": false, "rise_in_the_cell's_pressure_from_start_to_top_GPa": 0.0}}, {"cell": 1, "solution_energy_eV": {"PBEsol": 0.74, "RPBE": 0.78}, "barrier_eV": {"r²SCAN": 1.39, "PBEsol": 1.73, "RPBE": 1.36}, "top_over_the_element_eV": {"r²SCAN": 2.24, "PBEsol": 2.46, "RPBE": 2.14}, "end_over_start_eV": {"PBEsol": 1.66, "RPBE": 1.26}, "log10_of_the_hop's_rate_per_s": {"100 °C": {"r²SCAN": -5.9, "PBEsol": -10.4, "RPBE": -5.4, "spread": 5.0}, "400 °C": {"r²SCAN": 2.7, "PBEsol": 0.2, "RPBE": 3.0, "spread": 2.8}}, "host_settled_in_another_run_by_eV": {"r²SCAN": 0.41}, "in_r²SCAN": {"start's_distance_from_the_void_Å": 0.5, "at_the_start": {"neighbours": {"Al": {"count": 4, "shortest_Å": 2.38, "mean_Å": 2.51}, "C": {"count": 1, "shortest_Å": 2.02, "mean_Å": 2.02}, "Ti": {"count": 4, "shortest_Å": 2.44, "mean_Å": 2.56}}, "charge_e": -1.47, "volume_Å³": 17.9, "moment_μB": 0.0, "atoms_near": "C 0.19 1.52 1.31; Al -0.06 -0.16 -2.38; Al 1.90 -1.18 -0.97; Ti -1.21 0.19 2.11; Ti -2.00 -1.58 -0.29; Ti 2.02 0.28 1.56; Al 0.47 -2.41 0.83; Al -2.33 1.22 -0.19; Ti 0.23 2.50 -0.87; C -2.02 -0.05 -1.78; C 1.35 2.40 1.14; C 3.19 0.17 -0.24; C -3.01 -0.42 1.02; C -1.22 -2.37 1.92; C 0.67 1.74 -2.72; C 1.09 -1.76 -2.67; C 1.97 -1.79 2.25; Al 2.72 2.30 -0.27"}, "host_atoms_displaced_over_1_Å_at_the_start": {"C": 2}, "rise_in_the_cell's_pressure_on_insertion_GPa": 1.5, "estimated_change_at_a_relaxed_volume_eV": {"solution_energy": 0.01, "barrier": -0.08}, "at_the_top": {"neighbours": {"Al": {"count": 2, "shortest_Å": 2.29, "mean_Å": 2.5}, "C": {"count": 2, "shortest_Å": 2.01, "mean_Å": 2.05}, "Ti": {"count": 5, "shortest_Å": 2.44, "mean_Å": 2.7}}, "charge_e": null, "moment_μB": 0.0}, "moving_most_across_the_top": "Al, 2.3 Å from the guest", "at_the_end": {"neighbours": {"Al": {"count": 2, "shortest_Å": 2.27, "mean_Å": 2.36}, "C": {"count": 2, "shortest_Å": 1.92, "mean_Å": 1.99}, "Ti": {"count": 4, "shortest_Å": 2.45, "mean_Å": 2.56}}, "charge_e": null, "moment_μB": 0.0}, "jump_Å": 2.61, "neighbours_left_behind": 6, "other_atoms_that_moved_over_1_Å": ["C 1.2"], "band": [[0.0, 0.0], [0.4, 0.32], [1.0, 0.47], [1.4, 0.39], [1.6, 0.47], [1.6, 0.58], [1.6, 0.76], [1.9, 0.94], [2.2], [2.4, 1.15], [2.6, 1.11]], "other_bands'_tops_eV": ["1.64", "1.96", "1.65 (unfinished)", "1.67 (unfinished)", "1.98 (unfinished)"], "moved_with_spin": false, "rise_in_the_cell's_pressure_from_start_to_top_GPa": 1.11}}, {"cell": 2, "solution_energy_eV": {"r²SCAN": -0.48, "PBEsol": -0.5, "RPBE": -0.34}, "barrier_eV": {"r²SCAN": 0.76, "PBEsol": 0.81, "RPBE": 0.68}, "top_over_the_element_eV": {"r²SCAN": 0.28, "PBEsol": 0.31, "RPBE": 0.34}, "end_over_start_eV": {"r²SCAN": 0.15, "PBEsol": 0.24, "RPBE": 0.18}, "log10_of_the_hop's_rate_per_s": {"100 °C": {"r²SCAN": 2.6, "PBEsol": 2.0, "RPBE": 3.7, "spread": 1.7}, "400 °C": {"r²SCAN": 7.5, "PBEsol": 7.1, "RPBE": 8.0, "spread": 0.9}}, "in_r²SCAN": {"start's_distance_from_the_void_Å": 0.3, "at_the_start": {"neighbours": {"Al": {"count": 6, "shortest_Å": 2.33, "mean_Å": 2.54}, "Ti": {"count": 3, "shortest_Å": 2.6, "mean_Å": 2.7}}, "charge_e": null, "moment_μB": 0.0}, "host_atoms_displaced_over_1_Å_at_the_start": {}, "rise_in_the_cell's_pressure_on_insertion_GPa": 0.54, "estimated_change_at_a_relaxed_volume_eV": {"solution_energy": -0.01, "barrier": -0.02}, "at_the_top": {"neighbours": {"Al": {"count": 6, "shortest_Å": 2.28, "mean_Å": 2.56}, "Ti": {"count": 2, "shortest_Å": 2.47, "mean_Å": 2.9}}, "charge_e": null, "moment_μB": 0.0, "atoms_near": "Al -1.60 1.44 0.75; Al 0.83 -2.18 -0.27; Al -1.82 -1.44 0.82; Ti 2.23 0.56 -0.90; Al -1.39 0.66 -2.12; Al 0.58 -1.36 2.35; Al -0.03 2.63 -1.08; Al -1.38 -2.41 -1.65; Al -0.36 0.94 3.16; Ti 0.96 2.82 1.48; C 2.71 1.77 0.82; Ti 0.85 -1.46 -3.15; Al 3.01 -1.63 1.03"}, "moving_most_across_the_top": "the guest", "at_the_end": {"neighbours": {"Al": {"count": 6, "shortest_Å": 2.28, "mean_Å": 2.54}, "Ti": {"count": 4, "shortest_Å": 2.74, "mean_Å": 2.91}}, "charge_e": null, "moment_μB": 0.0}, "jump_Å": 2.39, "neighbours_left_behind": 4, "other_atoms_that_moved_over_1_Å": ["Al 1.5"], "band": [[0.0, 0.0], [0.2, 0.18], [1.0, 0.77], [1.5, 0.53], [1.9, 0.32], [2.2, 0.2], [2.4, 0.15]], "other_bands'_tops_eV": ["0.77", "0.96", "0.96 (unfinished)", "1.37 (unfinished)", "1.45 (unfinished)"], "moved_with_spin": false, "rise_in_the_cell's_pressure_from_start_to_top_GPa": 0.33}}, {"cell": 2, "doubts": ["Some of these results are doubtful; see the notes after them."], "solution_energy_eV": {"r²SCAN": -0.34, "PBEsol": -0.36, "RPBE": -0.22}, "barrier_eV": {"r²SCAN": 0.98, "PBEsol": 1.04, "RPBE": 0.84}, "top_over_the_element_eV": {"r²SCAN": 0.64, "PBEsol": 0.68, "RPBE": 0.62}, "end_over_start_eV": {"r²SCAN": 0.61, "PBEsol": 0.6, "RPBE": 0.5}, "log10_of_the_hop's_rate_per_s": {"100 °C": {"r²SCAN": -0.3, "PBEsol": -1.2, "RPBE": 1.5, "spread": 2.7}, "400 °C": {"r²SCAN": 5.8, "PBEsol": 5.3, "RPBE": 6.8, "spread": 1.5}}, "in_r²SCAN": {"start's_distance_from_the_void_Å": 0.6, "at_the_start": {"neighbours": {"Al": {"count": 3, "shortest_Å": 2.29, "mean_Å": 2.44}, "C": {"count": 1, "shortest_Å": 2.04, "mean_Å": 2.04}, "Ti": {"count": 6, "shortest_Å": 2.44, "mean_Å": 2.77}}, "charge_e": null, "moment_μB": 0.0, "atoms_near": "C 0.08 -2.01 0.36; Al 0.21 1.98 1.14; Al 0.28 1.66 -1.75; Ti 0.51 -1.29 -2.01; Ti -0.06 -1.09 2.31; Al 2.46 0.46 -0.76; Ti -2.31 0.91 1.26; Ti -2.09 0.43 -1.84; Ti -2.06 -1.98 0.26; C 0.57 -2.91 -0.65; Ti 2.22 -2.15 0.76; C -1.55 -1.83 -2.18; Al 2.34 0.51 2.18; C -2.25 -1.03 2.17; C -3.34 0.01 -0.33"}, "host_atoms_displaced_over_1_Å_at_the_start": {}, "rise_in_the_cell's_pressure_on_insertion_GPa": 0.88, "estimated_change_at_a_relaxed_volume_eV": {"solution_energy": -0.03, "barrier": 0.0}, "at_the_top": {"neighbours": {"Al": {"count": 6, "shortest_Å": 2.39, "mean_Å": 2.57}, "Ti": {"count": 3, "shortest_Å": 2.84, "mean_Å": 2.86}}, "charge_e": null, "moment_μB": 0.0, "atoms_near": "Al 1.72 0.81 -1.44; Al 0.36 -0.02 2.47; Al -1.83 1.19 1.20; Al -1.73 1.08 -1.57; Al -0.08 2.69 -0.45; Al 1.97 1.57 1.07; Ti 2.57 -1.00 0.65; Ti -1.56 -1.69 -1.67; Ti 0.23 -2.71 0.96; C -1.89 -2.58 0.55; Al 1.67 -2.31 -1.62; C 2.31 0.15 2.54; Ti -2.04 -1.54 2.33; C 0.00 -1.93 2.86; Al 0.67 -0.51 -3.49"}, "moving_most_across_the_top": "Al, 4.6 Å from the guest", "at_the_end": {"neighbours": {"Al": {"count": 7, "shortest_Å": 2.63, "mean_Å": 2.74}, "Ti": {"count": 3, "shortest_Å": 2.71, "mean_Å": 2.89}}, "charge_e": null, "moment_μB": 0.0}, "jump_Å": 2.49, "neighbours_left_behind": 5, "other_atoms_that_moved_over_1_Å": ["Al 2.9", "Al 2.3"], "band": [[0.0, 0.0], [0.5, 0.25], [0.9, 0.56], [1.4, 0.81], [1.7, 0.84], [2.0, 0.93], [2.1, 0.96], [2.2, 0.93], [2.3, 0.81], [2.4, 0.75], [2.5, 0.67]], "other_bands'_tops_eV": ["1.97", "2.39", "1.62 (unfinished)", "1.67 (unfinished)", "1.72 (unfinished)"], "moved_with_spin": false, "rise_in_the_cell's_pressure_from_start_to_top_GPa": 0.02}, "notes_on_the_results": {"doubts": ["The motion across the top is chiefly that of other atoms, so the barrier of the hopping atom's own step may differ."]}}, {"cell": 3, "solution_energy_eV": {"r²SCAN": -0.26, "PBEsol": -0.37, "RPBE": -0.22}, "barrier_eV": {"r²SCAN": 1.17, "PBEsol": 1.1, "RPBE": 1.06}, "top_over_the_element_eV": {"r²SCAN": 0.91, "PBEsol": 0.74, "RPBE": 0.84}, "end_over_start_eV": {"r²SCAN": 0.52, "PBEsol": 0.6, "RPBE": 0.57}, "log10_of_the_hop's_rate_per_s": {"100 °C": {"r²SCAN": -2.9, "PBEsol": -2.0, "RPBE": -1.4, "spread": 1.5}, "400 °C": {"r²SCAN": 4.4, "PBEsol": 4.9, "RPBE": 5.2, "spread": 0.8}}, "in_r²SCAN": {"start's_distance_from_the_void_Å": 1.7, "at_the_start": {"neighbours": {"Al": {"count": 6, "shortest_Å": 2.37, "mean_Å": 2.53}, "C": {"count": 1, "shortest_Å": 2.03, "mean_Å": 2.03}, "Ti": {"count": 1, "shortest_Å": 2.73, "mean_Å": 2.73}}, "charge_e": null, "moment_μB": 0.0, "atoms_near": "C -0.16 1.83 0.86; Al 0.37 -2.34 0.03; Al 2.18 1.02 0.47; Al -0.60 -0.72 2.30; Al -1.63 0.34 -1.86; Al 1.93 -0.74 -1.65; Al -2.33 -1.36 0.21; Ti -2.15 1.30 1.08; C 0.95 2.67 0.99; C 0.94 0.43 -2.95; C -3.23 0.24 -0.61; Ti -0.73 3.46 -0.39; C 1.41 -2.84 -1.63"}, "host_atoms_displaced_over_1_Å_at_the_start": {}, "rise_in_the_cell's_pressure_on_insertion_GPa": 0.37, "estimated_change_at_a_relaxed_volume_eV": {"solution_energy": 0.0, "barrier": 0.0}, "at_the_top": {"neighbours": {"Al": {"count": 7, "shortest_Å": 2.28, "mean_Å": 2.53}}, "charge_e": null, "moment_μB": 0.0, "atoms_near": "Al 1.45 1.74 -0.26; Al -0.66 -2.01 -0.87; Al -1.60 -0.24 1.64; Al 1.05 -0.21 -2.30; C -1.02 2.46 0.14; Al 0.57 -2.24 1.45; Al 2.69 -0.63 0.24; Al 0.80 0.63 2.62; C 2.64 0.99 1.49; C 0.11 3.25 0.23; Al -3.24 -0.88 -0.47; C 0.60 -2.36 -2.41; Ti -2.92 1.85 0.34; Al -2.32 0.85 -2.58; C -0.14 1.00 -3.43"}, "moving_most_across_the_top": "the guest", "at_the_end": {"neighbours": {"Al": {"count": 7, "shortest_Å": 2.34, "mean_Å": 2.51}, "C": {"count": 1, "shortest_Å": 2.22, "mean_Å": 2.22}, "Ti": {"count": 1, "shortest_Å": 3.36, "mean_Å": 3.36}}, "charge_e": null, "moment_μB": 0.0}, "jump_Å": 2.43, "neighbours_left_behind": 4, "other_atoms_that_moved_over_1_Å": [], "band": [[0.0, 0.0], [0.2, 0.14], [0.7], [1.3, 1.1], [1.8, 0.92], [2.1, 0.77], [2.3, 0.59], [2.4, 0.56]], "other_bands'_tops_eV": ["1.10", "1.64 (unfinished)", "1.76 (unfinished)", "1.76 (unfinished)", "1.54 (unfinished)"], "moved_with_spin": false, "rise_in_the_cell's_pressure_from_start_to_top_GPa": 0.1}}, {"cell": 3, "solution_energy_eV": {"r²SCAN": 0.63, "PBEsol": 0.45, "RPBE": 0.65}, "barrier_eV": {"r²SCAN": 0.87, "PBEsol": 0.99, "RPBE": 0.84}, "top_over_the_element_eV": {"r²SCAN": 1.5, "PBEsol": 1.44, "RPBE": 1.49}, "end_over_start_eV": {"r²SCAN": 0.15, "PBEsol": 0.27, "RPBE": 0.14}, "log10_of_the_hop's_rate_per_s": {"100 °C": {"r²SCAN": 1.1, "PBEsol": -0.5, "RPBE": 1.5, "spread": 2.0}, "400 °C": {"r²SCAN": 6.6, "PBEsol": 5.7, "RPBE": 6.8, "spread": 1.1}}, "in_r²SCAN": {"start's_distance_from_the_void_Å": 0.5, "at_the_start": {"neighbours": {"Al": {"count": 4, "shortest_Å": 2.45, "mean_Å": 2.61}, "C": {"count": 2, "shortest_Å": 1.93, "mean_Å": 1.97}, "Ti": {"count": 4, "shortest_Å": 2.42, "mean_Å": 2.55}}, "charge_e": null, "moment_μB": 0.0}, "host_atoms_displaced_over_1_Å_at_the_start": {}, "rise_in_the_cell's_pressure_on_insertion_GPa": 1.37, "estimated_change_at_a_relaxed_volume_eV": {"solution_energy": -0.06, "barrier": -0.03}, "at_the_top": {"neighbours": {"Al": {"count": 3, "shortest_Å": 2.28, "mean_Å": 2.43}, "C": {"count": 2, "shortest_Å": 1.9, "mean_Å": 1.9}, "Ti": {"count": 4, "shortest_Å": 2.4, "mean_Å": 2.87}}, "charge_e": null, "moment_μB": 0.0, "atoms_near": "C 0.88 -0.40 1.63; C -0.08 -0.14 -1.90; Al -1.25 -1.56 -1.11; Al -0.98 1.67 -1.23; Ti 1.62 1.70 0.51; Ti 0.57 -2.39 0.71; Al -1.63 0.85 1.97; C -0.18 -0.78 2.57; Al 2.80 -0.65 1.35; Ti 1.32 1.13 -2.72; Al -1.90 -1.75 1.97; Ti 1.12 -1.75 -2.54"}, "moving_most_across_the_top": "the guest", "at_the_end": {"neighbours": {"Al": {"count": 4, "shortest_Å": 2.3, "mean_Å": 2.39}, "C": {"count": 2, "shortest_Å": 2.11, "mean_Å": 2.25}, "Ti": {"count": 5, "shortest_Å": 2.79, "mean_Å": 3.02}}, "charge_e": null, "moment_μB": 0.0}, "jump_Å": 2.5, "neighbours_left_behind": 5, "other_atoms_that_moved_over_1_Å": [], "band": [[0.0, 0.0], [0.3, 0.14], [0.8, 0.63], [1.3, 0.88], [1.9, 0.56], [2.3, 0.18], [2.5, 0.11]], "other_bands'_tops_eV": ["0.88", "1.00", "1.01 (unfinished)", "1.07 (unfinished)", "1.07 (unfinished)"], "moved_with_spin": false, "rise_in_the_cell's_pressure_from_start_to_top_GPa": 0.3}}], "run_times": ["a search for paths on the learned potential PET-MAD-S 1.6 (111 atoms): 3,350 s on 16 vCPUs (AMD EPYC).", "r²SCAN relaxations and elastic bands in our DFT code, for a guest in a void, 12 runs (111 atoms): 42 to 116 s each on one H200.", "searches for saddles and their ends with the learned potential PET-MAD, and not DFT, 6 runs (111 atoms): 1,139 to 3,994 s each on 16 vCPUs (AMD EPYC, Intel Xeon).", "searches for lower electronic states, and single points in r²SCAN, PBEsol and RPBE, in our DFT code, 9 runs (110 to 111 atoms): 23 to 85 s each on one H200.", "r²SCAN relaxation of an element's crystal in our DFT code (1 atoms): 9 s on 8 vCPUs (AMD EPYC).", "PBEsol relaxation of an element's crystal in our DFT code (1 atoms): 7 s on 8 vCPUs (AMD EPYC).", "RPBE relaxation of an element's crystal in our DFT code (1 atoms): 8 s on 8 vCPUs (AMD EPYC)."]}